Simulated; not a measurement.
{"formula": "Ag3Zn2F8", "space_group": "C2/m", "property": "refractive index and optical absorption", "method": {"name": "r²SCAN by independent particles, moved to HSE06's gap, without excitons, local fields, phonons or spin–orbit coupling", "program": "dft", "known_error": "We have no test on magnets, and in our tests on 54 other crystals with direct gaps over 1.2 eV, it missed the refractive index measured below the gap by 3% on average."}, "notes": ["The onsets share the error of HSE06's gap. We have no test on such magnets, and in our tests on 44 magnetic insulators of 3d metals HSE06 missed the measured gap by 0.7 eV on average.", "Coordinates of k are in the reciprocal axes of the conventional cell.", "The remaining notes are on the crystal's structure and ground state.", "r²SCAN can choose the wrong magnetic order, or give one to a crystal that really has none."], "caution": "Some of these results are doubtful; see the notes after them.", "values": {"refractive_index_at_long_wavelengths": 2.37, "electronic_permittivity": 5.6, "refractive_index_at_589_nm": 1.59, "refractive_index_at_589_nm_by_polarisation": {"along b": 1.33, "at 8° from c": 1.68, "nearly perpendicular to the bc plane": 1.75}, "birefringence_at_long_wavelengths": 1.518, "birefringence_at_589_nm": 0.422, "abbe_number": null, "onset_of_direct_absorption_at_1_per_μm_eV": 0.77, "onset_above_band_gap_eV": 0.05, "onset_of_direct_absorption_at_10_per_μm_eV": 0.79, "direct_absorption_at_589_nm_per_μm": 1.7, "efficiency_of_an_ideal_solar_cell_0.5_μm_thick_by_direct_absorption_percent": 15.1}, "structure": {"cell": {"a": 12.191, "b": 6.434, "c": 5.227, "beta": 113.53}, "sites": [["Ag", "2a", 0, 0, 0], ["Ag", "4h", 0, 0.2364, 0.5], ["Zn", "4i", 0.2628, 0, 0.9924], ["F", "4i", 0.1441, 0, 0.5921], ["F", "4i", 0.3774, 0, 0.3963], ["F", "8j", 0.1538, 0.2348, 0.0482]], "relaxed_in": "r²SCAN", "starting_structure": "a calculated one from the Alexandria database"}, "ground_state": {"method": "r²SCAN", "program": "dft", "energy_above_hull_meV_per_atom": 93, "magnetic_order": "ferromagnetic", "kind_of_order_is_decided_in_this_method": false}, "notes_on_the_results": {"notes": ["Every transition is moved up by 0.49 eV, which makes the least direct gap 0.77 eV, as in HSE06. The band gap in HSE06 is 0.72 eV, and without phonons nothing is absorbed between the two.", "The transition across r²SCAN's least direct gap, at a point near k = (0.97, 0.15, 0.01), is weak: its Kane energy 2|p|²/m is 0.05 eV, as a mean over polarisations. No transition at that point up to 3.0 eV higher has a mean Kane energy of 1 eV. But absorption is strong just above that gap, so the transition across the least direct gap doesn't describe the edge.", "Some polarisation reaches 1 per μm at 0.77 eV, and at 4.27 eV all of them do, a spread of 3.51 eV. The first polarisation lies along b and the last at 3° from c, 90° apart. In between, the strongest absorption falls back to 1.5 per μm, at 2.24 eV.", "Up to 8 eV, the mean ε₂, smoothed by 0.1 eV, has peaks of 12 at 0.9 eV, 0.44 at 3.0 eV and 1.6 at 4.0 eV.", "Light of 589 nm lies above the direct gap, so the index there is the real part of a complex one, which we haven't tested and which can change fast with the wavelength. The mean index rises by 0.1380 from 656 to 486 nm, for an Abbe number of 4.3, which doesn't count, since the crystal absorbs at or near those wavelengths.", "Sunlight (AM1.5G) offers 59.5 mA/cm² above the band gap of 0.72 eV, of which a film 500 nm thick on a mirror, with no reflection at its front, absorbs 38.0. With only the radiative loss of a perfect absorber with that gap, a film's efficiency would be 15.1%. That is as uncertain as the absorption near the edge.", "The shift exceeds the gap that it corrects, so the strength of the absorption near the edge is uncertain. Where that absorption is strong, the index is uncertain too, even at long wavelengths. In a magnet one shift for all transitions is crude, and those within an ion's own shell, which colour many such crystals, are missing.", "The remaining notes are on the crystal's structure and ground state.", "The magnetic order is undecided, since the lowest states are too close to rank with confidence.", "Without a U, the gap in r²SCAN of a compound with moments on an open d shell can be several times too narrow."]}, "run_times": {"this_property": ["HSE06 single point with band energies, 2 runs (13 atoms, 48 k-points, bands at 5 k-points, spin-polarised): 51 to 57 s each on 16 vCPUs (AMD EPYC).", "PBEsol+U single point, 2 runs (13 atoms, 16 k-points, spin-polarised): 6 s each on 4 vCPUs (AMD EPYC).", "PBEsol+U search for the lowest filling of the orbitals (13 atoms, 16 k-points, spin-polarised, light settings): 23 s on 4 vCPUs (AMD EPYC).", "HSE06 single point with band energies (13 atoms, 48 k-points, bands at 5 k-points, spin-polarised): 3.0 min on 16 vCPUs (AMD EPYC).", "r²SCAN single point with independent-particle optics, 2 runs (13 atoms, 216 k-points, spin-polarised): 30 s (1 k-point for the optics, 16 empty bands) and 4.2 min (41 empty bands, k·p interpolation between the k-points) on 16 vCPUs (AMD EPYC).", "Together these used 2.6 vCPU-hours."]}}